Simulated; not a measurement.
{"formula": "CaGaO(BO3)", "space_group": "Ccc2", "property": "point defect", "of": {"defect": "Si on B's site"}, "method": {"name": "HSE06 supercell at one k-point, with the atoms held where r²SCAN left them after a search in PBEsol, and corrected for its size", "program": "VASP 6.6.1, with our DFT code for the band gap and the permittivities, and pydefect 0.10.1 for the correction"}, "notes": ["Charges from +1 to −1 were calculated, in a supercell of 84 atoms whose images lie 10.2 Å apart. There, at one mean-value k-point, away from Γ, VASP relaxed eleven defect structures with PBEsol, and then, with r²SCAN, the best at each charge that the defect held. A relaxation stops, often at its first step in the second functional, once it is predicted to gain under 4 meV more in the first or 8 meV in the second, and that gain is counted. One that runs out of steps may have up to 50 meV left. The size correction (after Kumagai and Oba) uses a static permittivity of 5.7 to 8.0 by axis.", "Only the nearest neighbours are listed, so longer bonds may be left out.", "The remaining notes are on the crystal's structure and ground state.", "The gap in r²SCAN is typically 20 to 30% too narrow, by our tests."], "caution": "Some of these results are doubtful; see the notes after them.", "values": {"host_band_gap_eV": 5.86, "stable_charges": [1, 0, -1], "transition_levels": [{"charges": "+1/0", "above_valence_band_eV": 4.87, "below_conduction_band_eV": 0.99}, {"charges": "0/-1", "above_valence_band_eV": 5.08, "below_conduction_band_eV": 0.77}]}, "structure": {"cell": {"a": 8.302, "b": 15.485, "c": 5.846}, "sites": [["Ca", "8d", 0.1421, 0.0909, 0], ["Ga", "8d", 0.0178, 0.2941, 0.2731], ["B", "8d", 0.24, 0.3917, 0.5401], ["O", "8d", 0.0368, 0.2288, 0.0182], ["O", "8d", 0.129, 0.0569, 0.5735], ["O", "8d", 0.1528, 0.3701, 0.7333], ["O", "8d", 0.1971, 0.3641, 0.3229]], "relaxed_in": "r²SCAN", "starting_structure": "a measured one from the Crystallography Open Database"}, "ground_state": {"method": "r²SCAN", "program": "our DFT code", "energy_above_hull_meV_per_atom": 10, "magnetic_order": "none"}, "notes_on_the_results": {"notes": ["VASP then ran HSE06 on three of the defect's structures and on the perfect cell, with the atoms held. Those are the states that were stable in r²SCAN or might become so, and the hybrid hasn't tested any other charge. The valence-band top is the perfect cell's highest level, moved by r²SCAN's step from its k-point to the true top, and the gap of 5.9 eV is HSE06's by our DFT code.", "As the Fermi level rises through the gap, the defect's charge goes from +1 to 0, then −1. (+1/0) lies 4.87 eV above the valence-band top and 0.99 eV below the conduction-band bottom. (0/−1) lies 5.08 eV above the valence-band top and 0.77 eV below the conduction-band bottom.", "Counting from the valence-band top, the study from r²SCAN's energies, in the same gap, has (+1/0) at 4.72 eV; (0/−1) at 4.99 eV.", "At a charge of +1, it has 4 O at 1.59 to 1.74 Å, where B had 3 O at 1.38 Å, and lies 0.8 Å off the site. At a charge of 0, with one unpaired electron and 52% of the atoms' spin on one Ga and one O, it has 4 O at 1.60 to 1.66 Å, where B had 3 O at 1.38 Å, and lies 0.5 Å off the site, and one O atom has moved 0.9 Å towards the defect's site. At a charge of −1, it has 3 O at 1.64 to 1.68 Å, where B had 3 O at 1.38 Å, and lies 0.8 Å off the site, and one O atom has moved 0.7 Å away from the defect's site.", "The charge 0 is stable by only 0.10 eV, which is within this method's error, so it may not be stable at all. HSE06 often makes so wide a gap too narrow, by a few tenths of an eV or, in the widest, by over 2 eV, so levels may lie further from one edge or both than is given, and one just inside the true gap may be missed."], "on_the_method": {"known_error": "Twenty donors' levels were 0.13 eV from measured ones on average, but the eight deeper than 0.1 eV were 0.3 off and the worst 1.2."}}, "run_times": {"this_property": ["Our DFT code, r²SCAN single point (28 atoms, 24 k-points): 9 s on 4 vCPUs (Intel Xeon 6975P-C).", "Our DFT code, HSE06 single point with band energies (28 atoms, 24 k-points, bands at 1 k-point): 1.7 min on 16 vCPUs (AMD EPYC).", "Our DFT code, r²SCAN single point with band energies (28 atoms, 48 k-points, bands at 4 k-points): 30 s on 4 vCPUs (AMD EPYC).", "Our DFT code, r²SCAN DFPT Γ-point phonons, permittivity and Born charges with their ground state (28 atoms, 24 k-points, further k-points of its own for the field's response): 82 s on 16 vCPUs (AMD EPYC).", "pydefect, finite-size charge corrections, 12 runs: 2 to 3 s each on 4 vCPUs, summing to 29 s.", "Its runs, timed or not, include those on the perfect crystal, and the semilocal search for the defect's structures."]}}